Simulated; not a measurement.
{"material": "amorphous Zn₀.₈Hf₀.₂O₁.₂ on GaN", "family": "amorphous insulators on GaN and silicon carbide", "design": {"channel": "GaN", "host": "Zn", "guest": "Hf", "share": 0.2, "nitrogen": 0}, "what": "one cell of amorphous Zn₀.₈Hf₀.₂O₁.₂", "formula": "Hf12Zn48O72", "method": "Quenched from the melt with the learned potential PET-MAD, which also gave the vibrations, and relaxed with its cell in r²SCAN (our DFT code). The gap with vibrations is from one snapshot, so its difference from the gap at rest is noisy. A gap is at Γ. It passes over one filled level for every 20 anions, and up to as many empty ones that are spread over fewer than ten atoms. The optical permittivity is from r²SCAN in VASP.", "check_against_measurements": {"summary": "Barriers for holes were compared with 18 photoemission values from three groups, mostly of simple oxides on GaN. A change of insulator within one group's values was 0.63 eV off, against 1.03 eV for predicting no change, but among the metal oxides alone it was hardly better than predicting no change. Barriers for electrons failed the same check (1.6 eV off, no better than no change), and oxynitrides, the interface's own dipole and the other properties are unchecked.", "properties": {"barrier for holes": {"bar": "missed, with an error in a change of 0.63 eV, where 0.5 was allowed and predicting no change gives 1.03", "least_change_taken_as_resolved": "0.65 eV"}}, "failed": {"barrier for electrons": "an error in a change of 1.63 eV, against a bar of 0.50 and 1.60 for predicting no change"}}, "known_limit": "Against 12 measured cases on GaN and SiC, ten of this method's conduction edges were within about 0.8 eV, as often high as low. MgO's was about 3 eV too low, and that of an oxide of Al and Ti 1.5 eV too high. So a change in the barrier for electrons between insulators was no better than predicting none.", "caveats": ["By our own rule, a cell is partly crystallised if its cations' strongest Bragg peak is over half a perfect crystal's. Glassy ones have 0.15 to 0.4 of it, and some lie between.", "The hybrid's gaps of these glasses can miss those of real films by about 2 eV either way. Silica's is 9.9 eV against a measured 8.9 (Afanas'ev and Stesmans, 2000), and MgO's barriers on GaN are 2.3 eV for holes and 0.1 for electrons, against a measured 1.2 and 2.8 (Supardan and colleagues, 2019)."], "quench_ps": 14.4, "partly_crystallised": false, "density_g_cm3": 6.385, "optical_permittivity_zz": 4.02, "gap_ev": {"r2scan": 2.031, "hse06": 3.229, "dielectric_dependent_pbe0": 3.947, "dielectric_dependent_pbe0_with_vibrations": 3.943}, "cations": {"Hf": {"anions_around": 6.167, "median_bond_angstrom": 2.107}, "Zn": {"anions_around": 4.042, "median_bond_angstrom": 1.992}}, "largest_force_left_ev_angstrom": 0.042, "structure_from_learned_potential": {"lattice_angstrom": [[11.88, 0.0, 0.0], [0.0, 11.88, 0.0], [0.0, 0.0, 11.88]], "sites_fractional": [["Zn", 0.1398, 0.1503, 0.3591], ["Zn", 0.4171, 0.5776, 0.5319], ["Zn", 0.6402, 0.1674, 0.2891], ["O", 0.7191, 0.1835, 0.4363], ["O", 0.9885, 0.9295, 0.6032], ["Hf", 0.8469, 0.8883, 0.2213], ["Zn", 0.2387, 0.9708, 0.5422], ["Hf", 0.565, 0.5651, 0.786], ["Zn", 0.0911, 0.5366, 0.6331], ["O", 0.4276, 0.4104, 0.1791], ["O", 0.5919, 0.8219, 0.0549], ["Hf", 0.7223, 0.1448, 0.7463], ["O", 0.879, 0.9052, 0.0357], ["O", 0.7799, 0.6022, 0.4459], ["O", 0.53, 0.4661, 0.9221], ["O", 0.9208, 0.3434, 0.4051], ["O", 0.2948, 0.2152, 0.0929], ["O", 0.005, 0.9587, 0.2287], ["Zn", 0.1889, 0.1469, 0.7288], ["Zn", 0.3078, 0.4814, 0.7641], ["Hf", 0.3191, 0.7613, 0.7336], ["O", 0.1648, 0.4232, 0.5266], ["Zn", 0.4448, 0.0843, 0.5867], ["O", 0.1655, 0.9711, 0.0218], ["O", 0.8143, 0.0713, 0.6145], ["Zn", 0.6272, 0.2925, 0.5074], ["Zn", 0.0982, 0.5872, 0.8848], ["O", 0.0104, 0.8354, 0.8691], ["O", 0.3444, 0.345, 0.6994], ["Zn", 0.1559, 0.6195, 0.1831], ["O", 0.9239, 0.1312, 0.0313], ["Zn", 0.0141, 0.3409, 0.5346], ["O", 0.8714, 0.7239, 0.1508], ["Zn", 0.0087, 0.1066, 0.1643], ["Zn", 0.2236, 0.4792, 0.3811], ["Zn", 0.9866, 0.9326, 0.4298], ["Zn", 0.6736, 0.7477, 0.4162], ["Zn", 0.3881, 0.0912, 0.3464], ["O", 0.4657, 0.8121, 0.3109], ["O", 0.0977, 0.2938, 0.9109], ["Hf", 0.0514, 0.8046, 0.7072], ["Zn", 0.2028, 0.8067, 0.0189], ["O", 0.5685, 0.1918, 0.0384], ["O", 0.543, 0.6801, 0.4885], ["Zn", 0.5218, 0.4889, 0.0836], ["Zn", 0.1799, 0.7278, 0.4688], ["O", 0.2244, 0.784, 0.1781], ["O", 0.3222, 0.1142, 0.8622], ["O", 0.5976, 0.0502, 0.6352], ["Zn", 0.052, 0.3511, 0.7668], ["Zn", 0.6969, 0.7007, 0.0958], ["Zn", 0.6095, 0.3237, 0.9327], ["O", 0.6576, 0.554, 0.1304], ["Hf", 0.5949, 0.8809, 0.7112], ["Zn", 0.2249, 0.3104, 0.2059], ["Zn", 0.3371, 0.7378, 0.282], ["O", 0.591, 0.0109, 0.3465], ["Zn", 0.2258, 0.9778, 0.859], ["O", 0.486, 0.212, 0.2902], ["O", 0.6953, 0.8021, 0.2645], ["Zn", 0.9746, 0.1905, 0.8866], ["O", 0.9354, 0.5987, 0.8967], ["O", 0.2442, 0.0485, 0.2739], ["Hf", 0.7023, 0.0208, 0.4815], ["O", 0.3923, 0.6125, 0.781], ["O", 0.7256, 0.5164, 0.7717], ["Zn", 0.0021, 0.3822, 0.26], ["O", 0.3901, 0.9797, 0.4701], ["O", 0.6021, 0.7252, 0.771], ["Zn", 0.0087, 0.9844, 0.9567], ["Hf", 0.9367, 0.7371, 0.9905], ["O", 0.0075, 0.1077, 0.4389], ["Zn", 0.4801, 0.3828, 0.3322], ["Hf", 0.3026, 0.3022, 0.5358], ["O", 0.0751, 0.0649, 0.82], ["O", 0.6904, 0.2943, 0.6549], ["O", 0.7477, 0.9248, 0.7846], ["Zn", 0.8789, 0.6394, 0.2914], ["O", 0.7529, 0.3299, 0.0155], ["O", 0.5331, 0.4905, 0.6369], ["O", 0.3767, 0.4446, 0.4473], ["O", 0.2045, 0.896, 0.691], ["Zn", 0.4413, 0.8201, 0.4873], ["O", 0.6312, 0.4185, 0.4025], ["O", 0.1665, 0.6971, 0.7727], ["O", 0.1514, 0.4814, 0.7783], ["O", 0.6895, 0.8593, 0.554], ["O", 0.47, 0.2453, 0.5371], ["O", 0.4355, 0.8692, 0.6651], ["Zn", 0.4858, 0.1093, 0.9032], ["Zn", 0.8339, 0.8953, 0.6514], ["O", 0.1031, 0.6696, 0.0323], ["O", 0.3188, 0.7062, 0.5622], ["Zn", 0.2839, 0.0462, 0.1137], ["Zn", 0.901, 0.6914, 0.5184], ["Zn", 0.7773, 0.4501, 0.1117], ["O", 0.7117, 0.9934, 0.1326], ["O", 0.9548, 0.438, 0.6586], ["O", 0.1511, 0.8844, 0.4317], ["Zn", 0.6367, 0.5437, 0.516], ["Zn", 0.4511, 0.2505, 0.1316], ["O", 0.7887, 0.1996, 0.2263], ["O", 0.5678, 0.2194, 0.8108], ["O", 0.0698, 0.2372, 0.2267], ["O", 0.7339, 0.0856, 0.9144], ["O", 0.0708, 0.2313, 0.6454], ["Zn", 0.5099, 0.3188, 0.6918], ["O", 0.8836, 0.7377, 0.6793], ["Zn", 0.4504, 0.8776, 0.98], ["Zn", 0.979, 0.1001, 0.6097], ["O", 0.4328, 0.9743, 0.1148], ["Hf", 0.7156, 0.9143, 0.9561], ["Zn", 0.8113, 0.3896, 0.7174], ["O", 0.5502, 0.9537, 0.8713], ["O", 0.8761, 0.4864, 0.2335], ["Zn", 0.2308, 0.2224, 0.9452], ["O", 0.8241, 0.9779, 0.3729], ["O", 0.9188, 0.7762, 0.3686], ["Zn", 0.8123, 0.6489, 0.7962], ["O", 0.3191, 0.8312, 0.8994], ["Zn", 0.7909, 0.4373, 0.3756], ["Hf", 0.7552, 0.1664, 0.0635], ["Zn", 0.8764, 0.1827, 0.3701], ["O", 0.1485, 0.4587, 0.2317], ["O", 0.8553, 0.2401, 0.7904], ["Hf", 0.5617, 0.9094, 0.2115], ["O", 0.2785, 0.1318, 0.5942], ["O", 0.2599, 0.2607, 0.3735], ["O", 0.2277, 0.6374, 0.3417], ["O", 0.7691, 0.7443, 0.939], ["O", 0.0609, 0.6808, 0.5684], ["Zn", 0.1607, 0.9066, 0.2668]]}, "structure_after_r2scan": {"lattice_angstrom": [[11.88, 0.058, -0.06], [0.058, 11.994, 0.073], [-0.06, 0.073, 11.741]], "sites_fractional": [["Zn", 0.1367, 0.1507, 0.361], ["Zn", 0.415, 0.5773, 0.5289], ["Zn", 0.6393, 0.1682, 0.2888], ["O", 0.7191, 0.1821, 0.4383], ["O", 0.9901, 0.9286, 0.6038], ["Hf", 0.8492, 0.8862, 0.2247], ["Zn", 0.2427, 0.9712, 0.5435], ["Hf", 0.5637, 0.5667, 0.7858], ["Zn", 0.0908, 0.5339, 0.631], ["O", 0.4267, 0.4124, 0.1758], ["O", 0.594, 0.823, 0.0561], ["Hf", 0.7223, 0.1512, 0.7442], ["O", 0.8816, 0.902, 0.0353], ["O", 0.7805, 0.6015, 0.4457], ["O", 0.5316, 0.4637, 0.92], ["O", 0.9186, 0.3424, 0.4034], ["O", 0.2964, 0.2167, 0.0919], ["O", 0.0053, 0.9585, 0.2323], ["Zn", 0.1899, 0.1476, 0.7309], ["Zn", 0.3081, 0.4789, 0.7693], ["Hf", 0.3232, 0.7589, 0.7353], ["O", 0.1628, 0.4203, 0.5245], ["Zn", 0.4456, 0.0865, 0.5845], ["O", 0.1666, 0.9699, 0.018], ["O", 0.8158, 0.0699, 0.6198], ["Zn", 0.625, 0.2917, 0.504], ["Zn", 0.0992, 0.5875, 0.8842], ["O", 0.0113, 0.8329, 0.8685], ["O", 0.3407, 0.3431, 0.7035], ["Zn", 0.1574, 0.6196, 0.1845], ["O", 0.9235, 0.1264, 0.0314], ["Zn", 0.0115, 0.339, 0.5344], ["O", 0.8739, 0.7236, 0.1532], ["Zn", 0.0122, 0.1052, 0.1652], ["Zn", 0.2231, 0.4794, 0.38], ["Zn", 0.9897, 0.9357, 0.4304], ["Zn", 0.6708, 0.7471, 0.4192], ["Zn", 0.3777, 0.1048, 0.3471], ["O", 0.4661, 0.8142, 0.3125], ["O", 0.0951, 0.2928, 0.9139], ["Hf", 0.0537, 0.802, 0.7061], ["Zn", 0.2049, 0.8061, 0.0184], ["O", 0.5696, 0.1902, 0.0385], ["O", 0.5421, 0.6781, 0.4895], ["Zn", 0.5229, 0.4907, 0.0827], ["Zn", 0.1793, 0.7284, 0.4686], ["O", 0.2279, 0.7861, 0.179], ["O", 0.3191, 0.112, 0.8622], ["O", 0.5984, 0.0514, 0.6354], ["Zn", 0.0517, 0.3523, 0.7677], ["Zn", 0.6985, 0.7008, 0.0977], ["Zn", 0.6091, 0.3215, 0.9313], ["O", 0.6596, 0.5542, 0.1251], ["Hf", 0.5927, 0.8824, 0.7123], ["Zn", 0.2224, 0.308, 0.2045], ["Zn", 0.3399, 0.7365, 0.2843], ["O", 0.5941, 0.0126, 0.345], ["Zn", 0.2249, 0.9744, 0.8551], ["O", 0.4864, 0.2157, 0.2904], ["O", 0.6963, 0.8024, 0.2667], ["Zn", 0.9733, 0.1902, 0.8873], ["O", 0.937, 0.5973, 0.8997], ["O", 0.2382, 0.0515, 0.2694], ["Hf", 0.7033, 0.0198, 0.4816], ["O", 0.3901, 0.6093, 0.7863], ["O", 0.7253, 0.5233, 0.7649], ["Zn", 0.001, 0.3825, 0.2584], ["O", 0.3903, 0.986, 0.4657], ["O", 0.5881, 0.728, 0.7757], ["Zn", 0.0079, 0.982, 0.9538], ["Hf", 0.9386, 0.7351, 0.9923], ["O", 0.0069, 0.109, 0.4425], ["Zn", 0.4779, 0.3826, 0.3323], ["Hf", 0.3002, 0.3016, 0.5388], ["O", 0.0699, 0.0653, 0.8157], ["O", 0.689, 0.2999, 0.6537], ["O", 0.7467, 0.913, 0.787], ["Zn", 0.8753, 0.6375, 0.2936], ["O", 0.7538, 0.3273, 0.0138], ["O", 0.5288, 0.4911, 0.6376], ["O", 0.3746, 0.443, 0.4473], ["O", 0.2054, 0.8954, 0.6942], ["Zn", 0.4414, 0.8242, 0.4879], ["O", 0.6307, 0.4206, 0.4015], ["O", 0.1707, 0.6963, 0.7738], ["O", 0.1513, 0.4805, 0.7799], ["O", 0.6868, 0.8595, 0.5547], ["O", 0.4688, 0.2476, 0.5383], ["O", 0.4333, 0.8709, 0.6604], ["Zn", 0.4852, 0.1098, 0.9014], ["Zn", 0.8358, 0.8963, 0.6545], ["O", 0.1066, 0.6697, 0.0333], ["O", 0.3198, 0.706, 0.5623], ["Zn", 0.2848, 0.0472, 0.1103], ["Zn", 0.9004, 0.6933, 0.5186], ["Zn", 0.7794, 0.4501, 0.1047], ["O", 0.7138, 0.9922, 0.1322], ["O", 0.9545, 0.4384, 0.6565], ["O", 0.1538, 0.885, 0.4331], ["Zn", 0.6362, 0.5423, 0.5162], ["Zn", 0.4524, 0.2536, 0.1291], ["O", 0.7876, 0.1973, 0.2261], ["O", 0.5659, 0.2201, 0.8088], ["O", 0.0681, 0.2381, 0.2255], ["O", 0.7356, 0.0836, 0.9101], ["O", 0.0708, 0.232, 0.6475], ["Zn", 0.5083, 0.3232, 0.6904], ["O", 0.8851, 0.738, 0.679], ["Zn", 0.4527, 0.8778, 0.9793], ["Zn", 0.9822, 0.0976, 0.6174], ["O", 0.4341, 0.9766, 0.113], ["Hf", 0.7177, 0.9128, 0.9567], ["Zn", 0.8105, 0.3942, 0.7167], ["O", 0.5499, 0.9572, 0.8705], ["O", 0.875, 0.4868, 0.231], ["Zn", 0.2301, 0.222, 0.9433], ["O", 0.8264, 0.9755, 0.3764], ["O", 0.9216, 0.7743, 0.3687], ["Zn", 0.8138, 0.6502, 0.7971], ["O", 0.322, 0.8293, 0.9006], ["Zn", 0.7892, 0.4376, 0.3724], ["Hf", 0.755, 0.1639, 0.0625], ["Zn", 0.8757, 0.1834, 0.3714], ["O", 0.1488, 0.4568, 0.231], ["O", 0.8539, 0.2451, 0.7908], ["Hf", 0.5619, 0.9117, 0.2126], ["O", 0.2781, 0.1318, 0.5953], ["O", 0.2638, 0.2524, 0.3744], ["O", 0.2288, 0.6368, 0.3412], ["O", 0.7707, 0.742, 0.9401], ["O", 0.062, 0.6789, 0.5686], ["Zn", 0.1638, 0.9075, 0.2661]]}, "run_times": ["r²SCAN and HSE06 on the channel's crystal in our DFT code (4 atoms): 11 s on 16 vCPUs (Intel Xeon).", "melt, quench and vibrations of the glass with PET-MAD, 6 runs (132 atoms): 2,299 to 7,343 s each on 4 vCPUs (AMD EPYC).", "r²SCAN relaxation of the glass in our DFT code, 6 runs (132 atoms): 140 to 523 s each on 16 vCPUs (AMD EPYC, Intel Xeon).", "levels of the glass in our DFT code, once with HSE06 and twice with dielectric-dependent PBE0, 6 runs (132 atoms): 691 to 1,113 s each on 16 vCPUs (AMD EPYC, Intel Xeon).", "melt and quench of the insulator on the channel with PET-MAD, 10 runs (309 atoms): 831 to 2,383 s each on 16 vCPUs (AMD EPYC, Intel Xeon).", "r²SCAN relaxation of the stack in our DFT code, 10 runs (399 atoms): 593 to 1,968 s each on 16 vCPUs (AMD EPYC, Intel Xeon)."]}